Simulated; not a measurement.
{"formula": "K5(CN2)3", "space_group": "Im-3m", "property": "band gap", "method": {"name": "HSE06, without phonons or spin–orbit coupling", "program": "dft", "known_error": "In our tests HSE06 and r²SCAN disagreed on which magnets are half-metals, as on Co₂MnSi and Co₂FeSi, and we have no test of one spin's gap against measurement."}, "notes": ["HSE06 exaggerates a metal's splitting of the spins, and can make a half-metal of one that really has no such gap, or no moments.", "The calculation keeps the crystal's symmetry, so it could miss a gap that needs orbitals or charges to order, or atoms to pair.", "The remaining notes are on the crystal's structure and ground state.", "Without a U, r²SCAN can turn an insulating salt or complex with moments into a metal."], "caution": "The crystal's structure or ground state is in some doubt; see the notes after the results.", "structure": {"cell": {"a": 7.958}, "sites": [["K", "2a", 0, 0, 0], ["K", "8c", 0.25, 0.25, 0.25], ["C", "6b", 0, 0.5, 0.5], ["N", "12e", 0.3451, 0, 0]], "relaxed_in": "r²SCAN", "starting_structure": "a calculated one from the Materials Project"}, "values": {"band_gap_eV": 0.0, "gap_of_one_spin_eV": 4.88}, "ground_state": {"method": "r²SCAN", "program": "dft", "energy_above_hull_meV_per_atom": 67, "band_gap_eV": 0.0, "magnetic_order": "ferromagnetic", "kind_of_order_is_decided_in_this_method": false}, "notes_on_the_results": {"notes": ["It is a half-metal in HSE06: the majority spin has a gap of 4.88 eV, with the Fermi level about 0.5 eV above the gap's lower edge.", "In r²SCAN it is a half-metal too.", "The remaining notes are on the crystal's structure and ground state.", "The magnetic order is undecided, since no order with opposed spins was tried. DFT often gives a metal weak moments that the real one lacks, so this one's may not be real."]}, "run_times": {"this_property": ["HSE06 single point with band energies (14 atoms, 4×4×4 k-mesh, bands at 2 k-points, spin-polarised): 81 s on 16 vCPUs (AMD EPYC)."]}}